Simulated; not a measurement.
{"formula": "YZnF5", "space_group": "C2/c", "property": "spin–orbit splittings at the band edges", "method": {"name": "r²SCAN with spin–orbit coupling", "program": "dft", "known_error": "In our tests on 11 semiconductors with no atom heavier than tellurium, r²SCAN's split-off energies were typically 5% under the measured ones (in Carrier and Wei, arXiv:cond-mat/0403409), while its gaps are usually too narrow, and its spin splittings have had only one test against measurement (Sakano et al., arXiv:1205.3005)."}, "notes": ["The bands, and so the gap, were made self-consistent with spin–orbit coupling, with no atom moved.", "The crystal has an inversion, which with time reversal keeps every level twofold, so no band's spins are split.", "Coordinates of k are in the reciprocal axes of the conventional cell.", "The remaining notes are on the crystal's structure and ground state.", "The gap of a halide in r²SCAN is typically 25 to 35% too narrow, by our tests."], "structure": {"cell": {"a": 8.953, "b": 6.641, "c": 7.505, "beta": 114.47}, "sites": [["Y", "4e", 0, 0.4451, 0.25], ["Zn", "4a", 0, 0, 0], ["F", "4e", 0, 0.1073, 0.25], ["F", "8f", 0.0108, 0.3134, 0.9648], ["F", "8f", 0.2391, 0.0275, 0.6247]], "relaxed_in": "r²SCAN", "starting_structure": "a calculated one from the Alexandria database"}, "values": {"r²SCAN_gap_without_the_coupling_eV": 5.92, "r²SCAN_gap_with_the_coupling_eV": 5.92, "valence_top_at": "zone-boundary point k = (1, 0, 0)", "conduction_bottom_at": "Γ", "valence_spin_splitting_meV": 0, "valence_spin_splitting_coefficient_α_eV_Å": 0, "conduction_spin_splitting_meV": 0, "conduction_spin_splitting_coefficient_α_eV_Å": 0}, "ground_state": {"method": "r²SCAN", "program": "dft", "energy_above_hull_meV_per_atom": 65, "magnetic_order": "none"}, "notes_on_the_results": {"notes": ["Without the coupling, neither edge is a threefold level that lies clear of the other bands, so no split-off energy is given."]}, "run_times": {"this_property": ["r²SCAN+SOC single point with band energies (14 atoms, 48 k-points, with a search for the band edges over many further k-points): 11 s on 16 vCPUs (AMD EPYC)."]}}